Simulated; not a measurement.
{"material": "amorphous SiO₂/largely crystalline HfO₂ with an oxide layer of 50% Ba and 50% Mg, at 10.9×10¹⁴ cations/cm²", "family": "thinner and thicker dipole layers between amorphous silica and largely crystalline hafnia", "design": {"dopant": "Ba", "codopant": "Mg", "share": 50, "cations": 12}, "added_cations_1e14_per_cm2": {"Ba": 5.44, "Mg": 5.44}, "method": "Learned potentials made this structure. NEP89 quenched the two films, and PET-MAD relaxed them, and then, with every mass set to 25 u, melted the middle of the stack at 5000 K, held it at 3200 K for 4.5 ps, cooled it to 1400 K in 9 ps and then to 100 K, and relaxed it. r²SCAN at 500 eV (PAW, Γ point, dipole correction) then relaxed it for up to 12 steps, towards 0.12 eV/Å. Atoms tagged 0 stayed where the potentials put them, and those tagged 2 moved as one body. The undoped stacks' and crystalline oxides' values were calculated beforehand in the DFT code, with the same PAW files. A threshold shift is the vacuum step of a blank, which is the same stack with a layer of HfO₂, less this stack's. The blank's layer has as many cations as this one. What HSE06 adds to the blank is taken from a blank with eight. No cell was tested for whether bonds still join the silica to the hafnia.", "check_against_measurements": "At this dose the method failed its check. With La, Al and Y, mean shifts from the blank were 0.37 V off, where predicting no shift gives 0.29, though the three came out in the measured order. From the stack with no layer, which wasn't the check's zero, they were 0.20 V off. The measured values were interpolated or scaled from other doses, and the other elements and quantities are unchecked at this one. No measured shift was compared for Ba. Measured with Mg alone, in other stacks: −0.2 V (Ritzenthaler et al., ICICDT 2015) and −0.5 V (Sato et al., VLSI Symposium 2008), both at unknown doses.", "limits": "There is no silicon channel, gate metal or fixed charge, and the layer was put at the interface by hand. The potentials have no explicit long-range electrostatics. PET-MAD's energies favour large dipoles more than r²SCAN's do, so it probably exaggerates differences between layers. The slab's free faces can set its gap. The melt's height is fixed by an assumed volume for each oxide, which the added thickness mostly repeats.", "note": "This is one small glass. Its step scatters from glass to glass by 0.6 to 1.2 V, depending on the layer, so only the mean of many is a prediction. A state's shares are as the DFT code divides it among the atoms, and another division would give other shares.", "zero_of_the_shifts": "The blank only adds HfO₂ to HfO₂, which should shift nothing, yet its vacuum step lies 0.41 ± 0.05 V from that of the stack with no layer, for an unknown cause. So the zero of these shifts is unsure by about that much, and those from the blank were mostly more negative than the measured ones.", "threshold_shift_of_all_cells_V": {"mean": -1.386, "standard_error": 0.094, "cells": 127, "mean_from_the_stack_with_no_layer": -0.976}, "r2SCAN": {"vacuum_step_hafnia_less_silica_eV": -1.198, "slab_gap_eV": 3.866, "highest_filled_state_shares": {"O": 0.93, "Si": 0.0, "Hf": 0.01, "Mg": 0.02, "Ba": 0.05}, "lowest_empty_state_shares": {"O": 0.44, "Si": 0.0, "Hf": 0.49, "Mg": 0.02, "Ba": 0.04}, "threshold_shift_V": -1.053, "largest_force_left_eV_per_angstrom": 0.071, "dopants": {"Ba": {"effective_coordination_number": 5.24, "oxygen_bond_angstrom": 2.667, "share_of_its_oxygens_on_Si": 0.54, "share_of_its_oxygens_on_Hf": 0.46}, "Mg": {"effective_coordination_number": 4.33, "oxygen_bond_angstrom": 2.015, "share_of_its_oxygens_on_Si": 0.3, "share_of_its_oxygens_on_Hf": 0.7}}, "Si_O_Si_bridges": 43, "oxygens_on_one_Si": 10, "O_O_bonds": 0}, "structure_from_the_learned_potentials": {"cell_angstrom": [10.5, 10.5, 30.0], "elements": "O O O O O Si Si Si Si O Si Si O O O O O O O O Si Si O O Si Si O O O O Si O O Si Si O O Si O O Si Si Si Si O Si O O O O O O Si Si O O O Si O O O O O Si O O O O O Si O O Hf O Hf Hf Hf Hf O O O O O O O O O O O Hf O O O O O O O O O O O O O O Hf Hf Hf O O O O O Hf Hf Hf O O O O O Hf Hf Hf Hf Hf Hf O Hf O Hf Hf O O O O O Hf Hf O O Hf O O O O Mg Mg O Ba O Ba O Ba O O Mg Ba O Ba Mg O Mg Mg Ba O O O O", "tags": "011010011110010011100101011000111100001111111011100001110000000000111001221111211121211221222121121212211212212121211212122122221122111121222112111111111111111111111111", "positions_angstrom": [[1.5, 6.109, 8.634], [8.328, 1.806, 12.162], [1.157, 9.81, 11.648], [9.453, 1.032, 5.307], [0.484, 7.479, 12.723], [4.208, 8.184, 6.312], [9.647, 2.476, 6.102], [10.224, 6.458, 11.708], [1.876, 9.849, 10.187], [3.466, 9.495, 10.382], [6.889, 3.957, 9.469], [3.072, 6.487, 8.5], [7.533, 4.379, 8.003], [0.536, 5.064, 11.802], [8.498, 3.562, 5.688], [2.8, 2.696, 7.626], [1.99, 0.962, 9.799], [10.253, 2.912, 10.59], [6.055, 6.919, 11.616], [9.347, 2.106, 7.665], [7.524, 4.675, 6.417], [8.89, 1.998, 10.67], [7.769, 8.031, 7.746], [2.507, 3.647, 10.589], [6.704, 9.218, 7.775], [0.438, 7.324, 8.886], [6.96, 5.003, 13.276], [3.265, 4.152, 5.542], [8.193, 6.123, 6.032], [9.105, 8.671, 5.506], [1.041, 3.524, 11.403], [5.258, 3.828, 9.758], [9.23, 0.619, 9.824], [6.395, 4.349, 14.654], [9.963, 10.041, 5.818], [0.976, 9.902, 5.299], [5.645, 8.907, 6.59], [2.952, 1.328, 8.49], [5.614, 0.198, 11.249], [4.498, 2.529, 11.998], [7.233, 5.848, 11.921], [4.376, 6.711, 11.527], [0.423, 9.111, 12.989], [4.131, 3.724, 10.998], [10.059, 6.951, 10.183], [2.338, 2.895, 6.069], [9.384, 9.564, 13.16], [3.73, 6.717, 10.004], [8.693, 6.49, 12.295], [3.351, 7.867, 7.665], [0.69, 3.065, 5.937], [9.98, 10.101, 7.44], [4.397, 5.188, 6.18], [4.92, 10.184, 9.93], [5.856, 9.115, 9.155], [4.218, 5.099, 11.916], [5.934, 4.643, 5.977], [2.359, 10.478, 5.914], [3.961, 5.355, 7.748], [3.424, 9.337, 5.492], [2.252, 0.192, 7.546], [2.692, 1.472, 5.319], [4.458, 0.77, 8.754], [8.807, 7.499, 6.639], [10.143, 7.243, 7.502], [4.354, 6.725, 5.565], [1.161, 8.739, 9.246], [7.596, 2.554, 9.822], [7.46, 4.99, 10.582], [9.003, 0.622, 8.222], [7.481, 0.161, 7.792], [3.809, 7.664, 12.666], [4.01, 4.985, 24.272], [5.16, 3.234, 24.697], [2.917, 4.991, 20.552], [6.013, 1.16, 15.688], [5.487, 7.008, 19.45], [2.763, 1.666, 20.56], [10.41, 3.244, 24.701], [4.007, 1.144, 15.528], [3.952, 6.756, 20.738], [7.085, 8.508, 19.115], [2.718, 3.242, 24.648], [1.959, 3.232, 16.419], [5.48, 4.985, 22.883], [9.366, 3.299, 20.508], [1.581, 8.217, 18.918], [5.479, 8.487, 22.881], [10.406, 10.243, 24.696], [8.289, 3.086, 17.452], [7.964, 10.241, 24.647], [8.007, 8.491, 22.689], [5.481, 1.488, 22.878], [7.408, 4.486, 15.93], [2.715, 10.238, 24.644], [7.985, 1.743, 16.035], [4.698, 5.029, 19.055], [2.759, 1.494, 22.689], [1.96, 10.298, 20.981], [2.757, 8.492, 22.684], [4.59, 1.222, 19.555], [5.157, 10.237, 24.694], [5.155, 6.735, 24.696], [7.27, 4.441, 18.798], [8.369, 8.476, 20.615], [1.345, 10.243, 23.171], [5.579, 3.134, 19.458], [8.008, 4.989, 22.692], [10.406, 6.74, 24.697], [9.26, 8.088, 17.245], [7.963, 6.744, 24.647], [9.406, 10.165, 20.269], [6.599, 3.238, 23.171], [8.499, 1.479, 20.59], [1.348, 3.244, 23.173], [6.911, 10.289, 21.017], [9.284, 6.669, 20.209], [8.01, 1.493, 22.69], [7.231, 1.639, 19.024], [7.967, 3.241, 24.648], [5.938, 10.307, 19.144], [4.008, 8.486, 24.27], [9.258, 8.49, 24.275], [8.227, 4.899, 20.585], [6.594, 6.737, 23.172], [9.261, 4.99, 24.276], [2.714, 6.742, 24.64], [4.013, 1.487, 24.272], [1.509, 6.712, 21.092], [0.871, 3.395, 18.025], [6.596, 10.239, 23.171], [0.229, 8.492, 22.885], [4.067, 3.304, 20.79], [6.838, 3.27, 21.088], [9.839, 1.994, 18.195], [5.077, 5.15, 15.206], [9.262, 1.492, 24.276], [2.682, 8.412, 20.506], [0.231, 1.496, 22.885], [2.759, 4.987, 22.687], [1.344, 6.741, 23.168], [1.619, 5.025, 18.976], [6.297, 0.142, 14.001], [0.229, 4.991, 22.883], [5.792, 6.94, 17.464], [5.705, 4.988, 17.166], [0.526, 6.645, 19.324], [1.259, 2.715, 12.772], [9.333, 6.462, 15.426], [7.204, 7.967, 15.055], [3.504, 0.022, 13.027], [6.044, 2.811, 14.295], [3.205, 3.631, 14.209], [6.823, 6.655, 20.985], [2.15, 1.828, 18.643], [6.316, 1.617, 12.453], [0.25, 9.991, 17.758], [5.345, 2.878, 17.365], [4.743, 7.75, 15.155], [7.317, 8.331, 17.045], [4.491, 8.881, 19.499], [7.579, 9.213, 13.666], [3.438, 2.09, 17.131], [9.905, 1.503, 14.166], [6.143, 10.144, 17.132], [9.808, 4.382, 17.176], [1.265, 9.643, 14.243], [1.597, 3.24, 21.066]]}, "structure_after_r2SCAN": {"cell_angstrom": [10.5, 10.5, 30.0], "elements": "O O O O O Si Si Si Si O Si Si O O O O O O O O Si Si O O Si Si O O O O Si O O Si Si O O Si O O Si Si Si Si O Si O O O O O O Si Si O O O Si O O O O O Si O O O O O Si O O Hf O Hf Hf Hf Hf O O O O O O O O O O O Hf O O O O O O O O O O O O O O Hf Hf Hf O O O O O Hf Hf Hf O O O O O Hf Hf Hf Hf Hf Hf O Hf O Hf Hf O O O O O Hf Hf O O Hf O O O O Mg Mg O Ba O Ba O Ba O O Mg Ba O Ba Mg O Mg Mg Ba O O O O", "tags": "011010011110010011100101011000111100001111111011100001110000000000111001221111211121211221222121121212211212212121211212122122221122111121222112111111111111111111111111", "positions_angstrom": [[1.5, 6.109, 8.634], [8.39, 1.777, 12.143], [1.235, 9.79, 11.655], [9.453, 1.032, 5.307], [0.528, 7.446, 12.697], [4.208, 8.184, 6.312], [9.647, 2.476, 6.102], [10.23, 6.483, 11.652], [1.899, 9.847, 10.173], [3.48, 9.468, 10.343], [6.91, 3.974, 9.459], [3.072, 6.487, 8.5], [7.533, 4.379, 8.003], [0.53, 5.093, 11.679], [8.498, 3.562, 5.688], [2.8, 2.696, 7.626], [1.995, 0.958, 9.795], [10.302, 2.892, 10.566], [6.053, 6.856, 11.677], [9.347, 2.106, 7.665], [7.524, 4.675, 6.417], [8.93, 2.001, 10.657], [7.769, 8.031, 7.746], [2.531, 3.649, 10.504], [6.704, 9.218, 7.775], [0.448, 7.341, 8.872], [7.084, 4.762, 13.063], [3.265, 4.152, 5.542], [8.193, 6.123, 6.032], [9.105, 8.671, 5.506], [1.084, 3.562, 11.344], [5.289, 3.852, 9.748], [9.24, 0.617, 9.816], [6.548, 4.119, 14.452], [9.963, 10.041, 5.818], [0.976, 9.902, 5.299], [5.645, 8.907, 6.59], [2.952, 1.328, 8.49], [5.651, 0.137, 11.196], [4.512, 2.461, 11.908], [7.28, 5.815, 11.858], [4.374, 6.645, 11.525], [0.476, 9.076, 12.96], [4.144, 3.688, 10.96], [10.034, 7.022, 10.155], [2.338, 2.895, 6.069], [9.455, 9.563, 13.026], [3.747, 6.688, 10.0], [8.707, 6.508, 12.269], [3.351, 7.867, 7.665], [0.69, 3.065, 5.937], [9.98, 10.101, 7.44], [4.397, 5.188, 6.18], [4.921, 10.157, 9.892], [5.845, 9.074, 9.133], [4.21, 5.042, 11.911], [5.934, 4.643, 5.977], [2.359, 10.478, 5.914], [3.961, 5.355, 7.748], [3.424, 9.337, 5.492], [2.252, 0.192, 7.546], [2.692, 1.472, 5.319], [4.458, 0.77, 8.754], [8.807, 7.499, 6.639], [10.143, 7.243, 7.502], [4.354, 6.725, 5.565], [1.176, 8.749, 9.228], [7.618, 2.584, 9.857], [7.522, 5.087, 10.458], [9.003, 0.622, 8.222], [7.481, 0.161, 7.792], [3.799, 7.612, 12.643], [4.387, 4.761, 23.929], [5.537, 3.01, 24.354], [3.224, 4.777, 20.2], [6.182, 0.91, 15.505], [5.803, 6.801, 19.183], [3.077, 1.396, 20.257], [10.787, 3.02, 24.358], [4.174, 0.813, 15.442], [4.264, 6.534, 20.436], [7.388, 8.292, 18.822], [3.095, 3.017, 24.305], [2.137, 2.893, 16.362], [5.858, 4.761, 22.54], [9.734, 3.168, 20.112], [1.966, 7.99, 18.515], [5.857, 8.263, 22.538], [10.784, 10.018, 24.353], [8.469, 2.795, 17.198], [8.342, 10.017, 24.304], [8.384, 8.267, 22.346], [5.858, 1.264, 22.535], [7.634, 4.215, 15.665], [3.092, 10.014, 24.301], [8.181, 1.457, 15.802], [4.963, 4.804, 18.776], [3.136, 1.269, 22.346], [2.274, 10.04, 20.69], [3.135, 8.268, 22.341], [4.825, 0.995, 19.159], [5.534, 10.013, 24.35], [5.532, 6.511, 24.353], [7.526, 4.239, 18.478], [8.721, 8.271, 20.277], [1.723, 10.019, 22.828], [5.863, 2.917, 19.191], [8.386, 4.765, 22.348], [10.783, 6.516, 24.354], [9.602, 7.733, 17.024], [8.34, 6.52, 24.304], [9.766, 9.918, 19.913], [6.976, 3.013, 22.828], [8.906, 1.274, 20.13], [1.726, 3.02, 22.83], [7.277, 10.078, 20.677], [9.611, 6.46, 19.88], [8.387, 1.269, 22.347], [7.454, 1.42, 18.718], [8.344, 3.017, 24.305], [6.239, 10.083, 18.868], [4.385, 8.262, 23.926], [9.635, 8.266, 23.932], [8.55, 4.713, 20.246], [6.972, 6.513, 22.829], [9.638, 4.766, 23.932], [3.091, 6.518, 24.297], [4.39, 1.263, 23.929], [1.83, 6.497, 20.731], [1.045, 3.064, 17.981], [6.974, 10.014, 22.828], [0.607, 8.268, 22.542], [4.361, 3.061, 20.49], [7.192, 3.064, 20.749], [9.948, 1.632, 18.136], [5.275, 4.952, 15.035], [9.639, 1.268, 23.933], [2.993, 8.182, 20.163], [0.608, 1.272, 22.542], [3.136, 4.763, 22.344], [1.721, 6.517, 22.825], [1.874, 4.792, 18.658], [6.366, -0.112, 13.832], [0.606, 4.767, 22.54], [6.111, 6.703, 17.217], [5.981, 4.764, 16.944], [0.829, 6.466, 18.935], [1.327, 2.84, 12.75], [9.532, 6.124, 15.192], [7.468, 7.729, 14.85], [3.638, -0.207, 13.008], [6.146, 2.586, 14.13], [3.358, 3.412, 14.203], [7.155, 6.426, 20.669], [2.265, 1.41, 18.434], [6.384, 1.529, 12.34], [0.584, 9.73, 17.318], [5.606, 2.644, 17.095], [4.998, 7.579, 15.058], [7.657, 8.084, 16.807], [4.808, 8.668, 19.233], [7.705, 9.02, 13.472], [3.648, 1.76, 17.035], [10.072, 1.461, 14.029], [6.435, 9.872, 16.878], [10.068, 3.938, 16.886], [1.274, 9.586, 14.254], [1.905, 2.999, 20.685]]}, "run_times": ["melt and quench of 2 cells with the learned potential PET-MAD, 64 runs (168 atoms): 2,081 to 5,093 s each on 4 vCPUs (AMD EPYC, Intel Xeon).", "r²SCAN relaxation, 127 runs (168 atoms): 87 to 958 s each on 16 vCPUs (AMD EPYC, Intel Xeon).", "HSE06 single point, 4 runs (168 atoms): 447 to 773 s each on 16 vCPUs (AMD EPYC, Intel Xeon)."]}